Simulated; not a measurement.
{"property": "formation energy and charge levels of a defect in a 2D semiconductor or insulator", "host": "monolayer MoTe₂ (2H)", "formula": "MoTe2", "defect": "an adatom of Nb", "symbol": "Nb_ad", "series": ["Adatoms on monolayer MoTe₂, with what is put in changing", "Monolayers with Nb as an adatom, with the host changing"], "method": "Plane-wave PAW DFT in our DFT code, on a free-standing monolayer that repeats only in its plane, with no symmetry and no vibrations. r²SCAN+rVV10 made 112 rough relaxations in a cell of 36 sites at one k-point, from different sites, remade bonds, random moves and net spins, and from the lowest neutral shapes among 120 relaxations in a learned potential. The search had no starts from the learned potential PET-MAD. In 3,051 other cases its starts gave a neutral form over 0.1 eV (4% of a typical gap) below the other first starts' in 1.0%, and such a form of another defect in 2.4%. That test covered only neutral states. r²SCAN+rVV10 relaxed the lowest few at each charge in the main cell of 108 sites at Γ, and HSE06, which has no dispersion here, relaxed the lowest few of those, and each charge's shape at the next. r²SCAN+rVV10 also tried HSE06's lowest. rev-vdW-DF2 relaxed only r²SCAN+rVV10's lowest, or failing that HSE06's. Each of these three functionals has its own lattice, which is held. Forces were brought under 0.025 eV/Å. The charges from −2 to +2 were tried. The screened hybrid is a single point on HSE06's structure. It is r²SCAN with a share of exact exchange that follows the sheet's calculated screening, from 5% at short range to 100% at long range. Spin–orbit coupling is only in the values that name it, which are single points with any moment along the normal. Each listed charge's lowest state in the main cell was tested by our DFT code's search for lower electronic states. A charged cell is corrected to a lone defect by our own form of the dielectric-slab correction (after Komsa and others, Phys. Rev. X 4, 031044), with r²SCAN+rVV10's static polarisabilities and the far atoms' potentials.", "lab_check_and_known_error": "This kind missed its lab check for levels, sites and ionisation energies, and passed it for the type of doping. The levels were measured by tunnelling in Mo and W dichalcogenides on substrates, while these sheets are free, and are themselves uncertain by 0.1 to 0.35 eV. With spin–orbit shifts added, HSE06's one-electron levels missed 21 measured depths by 0.30 eV on average (14% of the gap, against a mark of 10%), mostly by being shallower, and ordered 87% of clearly different pairs rightly. Its charge transition levels missed 12 by 0.29 eV (15%), the screened hybrid's by 0.27 (14%), and both ordered only 55% rightly. HSE06 had the measured type of doping in 24 of 26 cases, and the site, shape or spin in 10 of 14, some of them measured on thicker crystals, and two hosts' ionisation energies missed by 3% on average. Before doubtful measurements were set aside those were 25 of 29, 10 of 15 and, for three hosts, 6%. No formation energy was checked against a measurement. In r²SCAN+rVV10, and mostly in Mo and W dichalcogenides, a cell about twice as large moved formation energies and levels by 0.02 eV on average (under 1% of the mean energy or gap), though a shallow carrier's can move by 0.2. In that functional VASP repeated 49 formation energies to 0.02 eV on average (0.7% of their mean size), and 99 levels to under 0.01 eV (0.3% of the gap). In 59 cases from across this kind, a search with three times the starts found an HSE06 state that was over 0.1 eV lower (4% of a typical gap) at 10 of 195 charges, by up to 0.85 eV, though at none in a Mo or W dichalcogenide.", "definitions": "A defect counts as named while its guests stay near their sites and no other atom leaves its own by most of a bond. Other defects of the same atoms, such as swaps, weren't searched in full. Charge transition levels are thermodynamic, between the lowest shapes and spins found at each charge, and include the weakly screened energy of charging a sheet in vacuum. Of the band gaps, only the screened hybrid's and G₀W₀'s have that energy too, so a level just beyond another method's edge (a negative depth) can be inside a free sheet's gap. The screened hybrid's depths can be a few tenths of an eV too large, as its gap is mostly wider than G₀W₀'s and lacks spin–orbit coupling. A substrate or a dielectric would narrow the gap, and make donors and acceptors shallower. A carrier spreads over the cell if its mean weight on the outer half of the atoms is over 60% of that on all. A charge that is only such a carrier isn't counted, and a method that doesn't hold a charge has no value for its levels. A defect that is positive at mid-gap acts as a donor, and one that is negative as an acceptor, while a neutral one may still be a deep trap. There two charges are given where a level lies within 0.1 eV, and a neutral defect's spread carrier counts as given up. The screening length is 2π times the in-plane polarisability. One-electron levels are Kohn–Sham eigenvalues above that method's valence band, aligned by the far atoms with no charge correction. They're among the ten bands on either side of the last filled one, less those that spread over the cell. Without spin or spin–orbit coupling each holds two electrons. HSE06's solid reservoirs have r²SCAN+rVV10's cells, which are scaled to its own minimum unless they hold layers, chains or molecules. In a limit that is rich in one of the host's elements, the monolayer sets the other's, and no further compound is considered. A method in which the monolayer is unstable against its elements has no such limits. Heights count from the bent sheet, and nearest atoms are in Å from the defect's middle, with z along the normal. Moments are Hirshfeld's. A small v is a vacancy.", "notes": ["In HSE06 and r²SCAN+rVV10 neutral Nb_ad is metastable, since the same atoms are lower as another defect, which is described at the end. No barrier between them was calculated, and no other neutral value is of that form.", "Nb_ad(-1) has opposed moments in HSE06, which favours them, so it may be a broken-symmetry stand-in for the true spin state. Its largest moment is 3.0 μB there, and 2.9 in r²SCAN+rVV10.", "In r²SCAN+rVV10 the level to the charge -2 lies well inside the conduction band, and isn't listed.", "In HSE06 and the screened hybrid the charge -1 is stable over less than 0.15 eV, which is within the method's error."], "host_values": {"lattice_constants_Å": {"HSE06": [3.512], "r²SCAN+rVV10": [3.54], "rev-vdW-DF2": [3.538]}, "bonds_in_HSE06_Å": {"Mo–Te": [2.7]}, "band_gap_eV": {"HSE06": 1.57, "screened hybrid": 1.9, "r²SCAN+rVV10": 1.17, "rev-vdW-DF2": 1.11, "r²SCAN+rVV10 with spin–orbit coupling": 1.04, "G₀W₀ from r²SCAN, on HSE06's structure": 1.67}, "valence_band_from_the_vacuum_eV": {"HSE06": -5.22, "screened hybrid": -5.4, "r²SCAN+rVV10": -5.08, "rev-vdW-DF2": -5.08, "r²SCAN+rVV10 with spin–orbit coupling": -4.95}, "static_screening_length_in_r²SCAN+rVV10_Å": 67.6, "carriers_trapped_by_the_perfect_sheet": {"about": "In the same cells and methods, the sheet with no defect was searched for a pair of holes or of electrons that traps itself, from joined atoms and broken bonds, and in HSE06 for a single carrier, from a few distortions. A positive depth means that they are lower trapped than in the band, and a negative one that the state is metastable. No barrier to trapping was calculated, and none of this was checked against a measurement.", "states": [{"carriers": "an electron", "structure_in_HSE06": "No bond is made or broken. The largest moment is 0.78 μB, on Mo.", "transition": "(0/-1)", "below_the_conduction_band_eV": {"HSE06": -0.06, "screened hybrid": 0.02}}, {"carriers": "two electrons", "structure_in_HSE06": "No bond is made or broken. The largest moment is 0.80 μB, on Mo.", "transition": "(0/-2)", "below_the_conduction_band_eV": {"HSE06": -0.33, "screened hybrid": -0.24}}]}, "formation_energy_eV_per_formula_unit": {"HSE06": -1.0, "r²SCAN+rVV10": -0.66, "rev-vdW-DF2": -0.53}}, "formation_energy_when_neutral_eV": {"caution": "Some of these results are doubtful; see the notes after them.", "from bcc Nb": {"HSE06": 4.46, "r²SCAN+rVV10": 4.58, "rev-vdW-DF2": 4.93}, "notes_on_the_results": {"caution": ["At the charge 0 the same atoms were 3.2 eV lower as another defect, in HSE06, which isn't counted."]}}, "energy_released_as_the_free_neutral_atom_joins_the_sheet_eV": {"HSE06": 1.69, "r²SCAN+rVV10": 2.18, "rev-vdW-DF2": 2.41}, "charge_with_the_Fermi_level_at_mid_gap": {"HSE06": "+1 or 0", "screened hybrid": "+1 or 0", "r²SCAN+rVV10": "0", "rev-vdW-DF2": "0"}, "charges_stable_within_the_gap": {"HSE06": [1, 0, -1], "screened hybrid": [1, 0, -1]}, "charge_transition_levels": [{"transition": "(+2/+1)", "from_the_vacuum_eV": {"HSE06": -5.41, "screened hybrid": -5.42, "r²SCAN+rVV10": -5.5, "rev-vdW-DF2": -5.63, "r²SCAN+rVV10 with spin–orbit coupling": -5.48}, "above_the_valence_band_eV": {"HSE06": -0.19, "screened hybrid": -0.02, "r²SCAN+rVV10": -0.43, "rev-vdW-DF2": -0.55, "r²SCAN+rVV10 with spin–orbit coupling": -0.54}, "below_the_conduction_band_eV": {"HSE06": 1.76, "screened hybrid": 1.92, "r²SCAN+rVV10": 1.6, "rev-vdW-DF2": 1.65, "r²SCAN+rVV10 with spin–orbit coupling": 1.58}}, {"transition": "(+1/0)", "caution": "Some of these results are doubtful; see the notes after them.", "from_the_vacuum_eV": {"HSE06": -4.49, "screened hybrid": -4.55, "r²SCAN+rVV10": -4.62, "rev-vdW-DF2": -4.7, "r²SCAN+rVV10 with spin–orbit coupling": -4.61}, "above_the_valence_band_eV": {"HSE06": 0.72, "screened hybrid": 0.85, "r²SCAN+rVV10": 0.45, "rev-vdW-DF2": 0.38, "r²SCAN+rVV10 with spin–orbit coupling": 0.34}, "below_the_conduction_band_eV": {"HSE06": 0.85, "screened hybrid": 1.05, "r²SCAN+rVV10": 0.72, "rev-vdW-DF2": 0.73, "r²SCAN+rVV10 with spin–orbit coupling": 0.7}, "notes_on_the_results": {"caution": ["At the charge 0 the same atoms were 3.2 eV lower as another defect, in HSE06, which isn't counted."]}}, {"transition": "(0/-1)", "caution": "Some of these results are doubtful; see the notes after them.", "from_the_vacuum_eV": {"HSE06": -3.73, "screened hybrid": -3.64, "r²SCAN+rVV10": -3.7, "r²SCAN+rVV10 with spin–orbit coupling": -3.69}, "above_the_valence_band_eV": {"HSE06": 1.49, "screened hybrid": 1.76, "r²SCAN+rVV10": 1.37, "r²SCAN+rVV10 with spin–orbit coupling": 1.25}, "below_the_conduction_band_eV": {"HSE06": 0.08, "screened hybrid": 0.14, "r²SCAN+rVV10": -0.2, "r²SCAN+rVV10 with spin–orbit coupling": -0.22}, "notes_on_the_results": {"caution": ["In HSE06 and the screened hybrid the perfect sheet's own level for trapped electrons is deeper than this one or within 0.2 eV of it, so in this step the defect holds them little better, if at all. At the charge 0 the same atoms were 3.2 eV lower as another defect, in HSE06, which isn't counted."]}}], "agreement_of_the_methods": "HSE06, r²SCAN+rVV10 and rev-vdW-DF2 agree on the sign of the formation energy from the elements, and span 0.47 eV, or 10% of the largest. HSE06, screened hybrid, r²SCAN+rVV10 and rev-vdW-DF2 agree on its charge at mid-gap, though a level lies close to there. From the vacuum, the 4 functionals' (+2/+1) levels span 0.22 eV, or 14% of HSE06's gap. From the vacuum, the 4 functionals' (+1/0) levels span 0.21 eV, or 13% of HSE06's gap. From the vacuum, the 3 functionals' (0/-1) levels span 0.09 eV, or 6% of HSE06's gap.", "states": [{"charge": 2, "method": "HSE06", "net_spin_μB": 3, "structure": "One Nb lies 1.83 Å beyond the sheet's outer plane of atoms, in line with a site of Mo along the normal, with 3 Te at 2.78 Å and 1 Mo at 3.64 Å.", "largest_moments_μB": ["Nb 2.68", "Mo 0.17", "Te 0.05", "Te 0.05", "Te 0.05"], "Bader_charges_e": ["Nb +1.01"], "one_electron_levels_in_the_gap_eV": {"HSE06": ["0.94 (×2): up, empty, 53% on Nb, 26% on Mo, 21% on Te", "1.14: up, empty, 41% on Mo, 31% on Nb, 28% on Te", "1.38 (×2): down, empty, 42% on Mo, 29% on Nb, 29% on Te", "1.45: down, empty, 75% on Mo, 20% on Te, 5% on Nb", "1.49 (×2): down, empty, 44% on Mo, 31% on Te, 24% on Nb"], "r²SCAN+rVV10 with spin–orbit coupling": ["0.41 (×2): empty", "0.66: empty", "0.91 (×3): empty", "0.94 (×2): empty"]}, "charge_correction_eV": 2.94, "nearest_atoms": ["Nb 0.00 0.00 3.64", "Te 0.00 2.06 1.78", "Te -1.78 -1.03 1.77", "Te 1.78 -1.03 1.78", "Mo 0.00 0.00 0.00"]}, {"charge": 1, "method": "HSE06", "net_spin_μB": 4, "structure": "One Nb lies 1.61 Å beyond the sheet's outer plane of atoms, in line with a site of Mo along the normal, with 3 Te at 2.70 Å and 1 Mo at 3.32 Å.", "largest_moments_μB": ["Nb 2.90", "Mo 0.56", "Te 0.08", "Te 0.08", "Te 0.08", "Mo 0.06", "Mo 0.06"], "Bader_charges_e": ["Nb +0.78"], "one_electron_levels_in_the_gap_eV": {"HSE06": ["0.27 (×2): up, filled, 49% on Nb, 27% on Mo, 24% on Te", "1.18: up, empty, 42% on Mo, 33% on Te, 25% on Nb", "1.51: down, empty, 80% on Mo, 17% on Te"], "r²SCAN+rVV10 with spin–orbit coupling": ["0.17 (×2): filled", "0.64: empty"]}, "charge_correction_eV": 0.75, "nearest_atoms": ["Nb 0.00 0.00 3.46", "Te -1.87 -1.08 1.84", "Te 0.01 2.17 1.84", "Te 1.89 -1.08 1.85", "Mo 0.01 0.00 0.14"], "next_states_found": [{"higher_by_eV": {"HSE06": 0.39}, "net_spin_μB": 2, "structure": "One Nb lies 1.64 Å beyond the sheet's outer plane of atoms, in line with a site of Mo along the normal, with 3 Te at 2.73 (×2) and 2.74 Å and 1 Mo at 3.37 Å. Its moments are opposed (a broken-symmetry state), so this isn't a true gap between multiplets."}]}, {"charge": 0, "method": "HSE06", "net_spin_μB": 5, "structure": "One Nb lies 1.54 Å beyond the sheet's outer plane of atoms, in line with a site of Mo along the normal, with 3 Te at 2.68 Å and 1 Mo at 3.20 Å.", "largest_moments_μB": ["Nb 2.98", "Mo 0.73", "Mo 0.15", "Mo 0.15", "Mo 0.15", "Mo 0.15", "Mo 0.15"], "Bader_charges_e": ["Nb +0.68"], "one_electron_levels_in_the_gap_eV": {"HSE06": ["0.53 (×2): up, filled, 42% on Nb, 35% on Mo, 24% on Te", "0.73: up, filled, 36% on Mo, 33% on Te, 31% on Nb"], "r²SCAN+rVV10 with spin–orbit coupling": ["0.03: filled", "0.39 (×2): filled", "0.54: filled"]}, "nearest_atoms": ["Nb 0.00 0.00 3.42", "Te 1.92 -1.11 1.91", "Te -0.01 2.22 1.91", "Te -1.93 -1.11 1.91", "Mo -0.01 0.00 0.22"], "next_states_found": [{"higher_by_eV": {"HSE06": 0.18}, "net_spin_μB": 3, "structure": "One Nb lies 1.61 Å beyond the sheet's outer plane of atoms, in line with a site of Mo along the normal, with 3 Te at 2.71 and 2.74 (×2) Å and 1 Mo at 3.31 Å. Its moments are opposed (a broken-symmetry state), so this isn't a true gap between multiplets."}]}, {"charge": -1, "method": "HSE06", "net_spin_μB": 6, "structure": "One Nb lies 1.50 Å beyond the sheet's outer plane of atoms, in line with a site of Mo along the normal, with 3 Te at 2.69 Å and 1 Mo at 3.16 Å.", "largest_moments_μB": ["Nb 2.98", "Mo 0.89", "Mo 0.89", "Mo 0.76", "Mo -0.47", "Mo 0.17", "Mo 0.17"], "Bader_charges_e": ["Nb +0.65"], "one_electron_levels_in_the_gap_eV": {"HSE06": ["0.04: up, filled, 47% on Mo, 29% on Nb, 23% on Te", "0.48: up, filled, 43% on Mo, 31% on Nb, 26% on Te", "0.55: up, filled, 42% on Nb, 34% on Mo, 24% on Te", "0.68: up, filled, 61% on Mo, 25% on Te, 14% on Nb", "0.76: up, filled, 40% on Mo, 32% on Te, 27% on Nb", "0.23: down, filled, 70% on Mo, 30% on Te", "1.56: down, empty, 77% on Mo, 20% on Te"], "r²SCAN+rVV10 with spin–orbit coupling": ["0.05: filled", "0.13: filled", "0.38: filled", "0.41: filled", "0.56: filled", "0.73: filled"]}, "charge_correction_eV": 0.57, "nearest_atoms": ["Nb 0.00 0.00 3.38", "Te -1.90 -1.09 1.83", "Te 0.04 2.25 1.91", "Te 1.97 -1.09 1.91", "Mo 0.07 0.04 0.22"], "next_states_found": [{"higher_by_eV": {"HSE06": 0.12}, "net_spin_μB": 2, "structure": "One Nb lies 1.55 Å beyond the sheet's outer plane of atoms, in line with a site of Mo along the normal, with 3 Te at 2.71 Å and 1 Mo at 3.25 Å. Its moments are opposed (a broken-symmetry state), so this isn't a true gap between multiplets."}, {"higher_by_eV": {"HSE06": 0.18}, "net_spin_μB": 6, "structure": "One Nb lies 1.62 Å beyond the sheet's outer plane of atoms, in line with a site of Mo along the normal, with 3 Te at 2.70 Å and 1 Mo at 3.38 Å."}]}], "lowest_neutral_shapes_of_the_search": [{"method": "r²SCAN+rVV10, roughly, in the small cell", "above_the_lowest_eV": 0.0, "net_spin_μB": 5, "structure": "One Nb lies 1.55 Å beyond the sheet's outer plane of atoms, in line with a site of Mo along the normal, with 3 Te at 2.69 Å and 1 Mo at 3.23 Å."}, {"method": "r²SCAN+rVV10, roughly, in the small cell", "above_the_lowest_eV": 0.43, "net_spin_μB": 5, "structure": "One Nb lies 2.00 Å beyond the sheet's outer plane of atoms, in a hollow, with 3 Te at 2.74, 2.90 and 2.95 Å."}], "the_same_neutral_atoms_as_another_defect": {"lower_by_eV": {"HSE06": 3.17, "r²SCAN+rVV10": 3.05}, "method": "HSE06", "net_spin_μB": 1, "structure": "One Mo lies in the sheet's middle plane, in a hollow, with 2 Mo at 2.58 Å, 6 Te at 2.68 (×2), 2.75 (×2) and 2.82 (×2) Å and 1 Nb at 2.88 Å. One Nb lies in the sheet's middle plane, in a hollow, with 3 Mo at 2.64, 2.67 and 2.88 Å and 6 Te at 2.72 (×2), 2.80 (×2) and 2.92 (×2) Å. A site of Mo is empty, and around it Te–Te is 3.54, 3.70, 3.76 (×3), 3.84 (×2) and 3.96 (×2) Å, against 3.51 and 3.57 Å in the perfect sheet."}, "run_times": ["r²SCAN+rVV10 single point in our DFT code (36 atoms): 14 s on 4 vCPUs (AMD EPYC).", "r²SCAN+rVV10 rough relaxations of the search, up to eight in turn, in our DFT code, 23 runs (37 atoms): 46 to 3,983 s each on 4 vCPUs (AMD EPYC 9755).", "relaxations with a learned potential, and not DFT (37 atoms): 6 s on one shared H100.", "r²SCAN+rVV10 single point in our DFT code, 6 runs (108 to 109 atoms): 43 to 270 s each on 16 vCPUs (AMD EPYC, AMD EPYC 9755).", "r²SCAN+rVV10 relaxation in our DFT code, 16 runs (109 atoms): 244 to 1,357 s each on 16 vCPUs (AMD EPYC 9755, Intel Xeon 6975P-C, Intel Xeon Platinum 8488C).", "HSE06 single point in our DFT code (108 atoms): 14 s on one H100.", "HSE06 relaxation in our DFT code, 14 runs (109 atoms): 24 to 83 s each on one H100.", "r²SCAN+rVV10 search for a lower electronic state in our DFT code, 5 runs (109 atoms): 472 to 700 s each on 16 vCPUs (AMD EPYC 9755, Intel Xeon 6975P-C).", "HSE06 search for a lower electronic state in our DFT code, 5 runs (109 atoms): 56 to 79 s each on one H100.", "screened hybrid single point in our DFT code (108 atoms): 31 s on one H200.", "screened hybrid single point with a search for a lower electronic state in our DFT code, 4 runs (109 atoms): 125 to 170 s each on one H100.", "rev-vdW-DF2 single point in our DFT code (108 atoms): 26 s on 16 vCPUs (AMD EPYC).", "rev-vdW-DF2 relaxation with a search for a lower electronic state in our DFT code, 4 runs (109 atoms): 373 to 922 s each on 16 vCPUs (AMD EPYC 9755, Intel Xeon 6975P-C).", "r²SCAN+rVV10 spin–orbit single point in our DFT code (108 atoms): 15 s on one H200.", "r²SCAN+rVV10 spin–orbit single point with a search for a lower electronic state in our DFT code, 4 runs (109 atoms): 57 to 82 s each on one H100."]}